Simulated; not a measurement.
{"formula": "Ba2Pt6InSi", "space_group": "C2/m", "property": "plasma frequency and Fermi velocity", "method": {"name": "r²SCAN", "program": "The DFT code and BoltzTraP2 26.3.1", "known_error": "In our tests on 28 metals, its plasma frequencies missed the measured ones by 13% in the median and were mostly too high, most of all in the magnets Fe and FeSn, at 1.7 and 2.6 times the measured."}, "notes": ["BoltzTraP2 interpolated the bands from 1963 irreducible k-points. The sums over the Fermi surface are at 300 K, without spin–orbit coupling. The plasma frequency is Drude's, unscreened. All electrons are taken to have one mean free path λ, which isn't calculated. Correlations that make electrons heavier are left out."], "values": {"plasma_frequency_eV": 2.96, "rms_fermi_velocity_1e5_m_per_s": 4.56, "resistivity_times_mean_free_path_1e-16_ohm_m2": 28.5, "lowest_plasma_frequency_eV": 2.27, "highest_plasma_frequency_eV": 3.45, "resistivity_times_mean_free_path_along_best_axis_1e-16_ohm_m2": 23.7, "resistivity_times_mean_free_path_along_worst_axis_1e-16_ohm_m2": 41.0}, "structure": {"cell": {"a": 12.157, "b": 5.667, "c": 8.36, "beta": 128.54}, "sites": [["Ba", "4i", 0.2564, 0, 0.8127], ["Pt", "4i", 0.2532, 0, 0.3792], ["Pt", "8j", 0.0326, 0.2448, 0.3049], ["In", "2a", 0, 0, 0], ["Si", "2d", 0, 0.5, 0.5]], "relaxed_in": "r²SCAN", "starting_structure": "a calculated one from the Alexandria database"}, "ground_state": {"method": "r²SCAN", "program": "dft", "energy_above_hull_meV_per_atom": 61, "magnetic_order": "none"}, "notes_on_the_results": {"notes": ["The plasma frequency is 3.45 eV along b, 3.04 at 16° from a and 2.27 at 16° from the normal to the ab plane, with a root mean square of 2.96. On their own k-mesh, these sums have 0.36 states per eV and atom at the Fermi level.", "The resistivity times λ is 23.7 × 10⁻¹⁶ Ω m² along b, 25.8 at 16° from a and 41.0 at 16° from the normal to the ab plane, with a harmonic mean of 28.5."]}, "run_times": {"this_property": ["r²SCAN single point with band energies, 8 runs (10 atoms, 200 k-points): from 11 s (bands at 95 k-points) to 43 s (bands at 982 k-points) on 16 vCPUs (AMD EPYC), summing to 3.7 min.", "BoltzTraP2, band interpolation and Boltzmann transport, 4 runs (10 atoms, 5 bands): from 2 s (95 irreducible k-points) to 17 s (1,963 irreducible k-points) on 4 vCPUs (AMD EPYC), summing to 25 s.", "Together these used 61 vCPU-minutes."]}}